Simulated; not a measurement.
{"formula": "C6H14ClEuN10O7", "space_group": "P-1", "property": "band gap", "method": {"name": "HSE06, without phonons or spin–orbit coupling", "program": "dft", "known_error": "We have no test on trivalent europium, whose empty 4f level may set the gap, and in our tests on three chalcogenides of divalent europium, whose gaps start from 4f levels, HSE06 was 1 to 1.5 eV narrower than the measured gap."}, "notes": ["HSE06 with spin–orbit coupling isn't set up here for magnets.", "Spin–orbit coupling, which is left out, splits a partly filled f shell, and may change this gap markedly.", "Coordinates of k are in the reciprocal axes of the conventional cell.", "The remaining notes are on the crystal's structure and ground state.", "r²SCAN puts Eu's filled 4f levels too high, which narrows the gap of a compound of divalent Eu or closes it, and its volume can be 5% too small. It also binds trivalent Eu too weakly, by about 0.6 eV for each Eu atom beyond its usual error, in our test against measurement.", "r²SCAN+rVV10 can choose the wrong magnetic order, or give one to a crystal that really has none."], "caution": "The crystal's structure or ground state is in some doubt; see the notes after the results.", "values": {"band_gap_eV": 2.19, "gap_type": "direct", "valence_top_at": "Γ", "conduction_bottom_at": "Γ", "least_direct_gap_eV": 2.19, "band_gap_with_spin_orbit_eV": null}, "structure": {"cell": {"a": 9.077, "b": 10.039, "c": 9.875, "alpha": 61.51, "beta": 76.56, "gamma": 86.47}, "sites": [["Eu", "2i", 0.1516, 0.1177, 0.0344], ["C", "2i", 0.0841, 0.2303, 0.722], ["C", "2i", 0.1074, 0.2738, 0.5478], ["C", "2i", 0.2273, 0.84, 0.9235], ["C", "2i", 0.2486, 0.5204, 0.8998], ["C", "2i", 0.3604, 0.7467, 0.8997], ["C", "2i", 0.3652, 0.4093, 0.4256], ["O", "2i", 0.0011, 0.1128, 0.8217], ["O", "2i", 0.0604, 0.1096, 0.2926], ["O", "2i", 0.0968, 0.7913, 0.9402], ["O", "2i", 0.1535, 0.3067, 0.76], ["O", "2i", 0.2635, 0.9602, 0.9203], ["O", "2i", 0.3168, 0.9446, 0.2087], ["O", "2i", 0.4185, 0.1938, 0.9], ["N", "2i", 0.1663, 0.5463, 0.3874], ["N", "2i", 0.2161, 0.5877, 0.7559], ["N", "2i", 0.2125, 0.4033, 0.4485], ["N", "2i", 0.2293, 0.3731, 0.0046], ["N", "2i", 0.2876, 0.3556, 0.1263], ["N", "2i", 0.287, 0.6335, 0.3298], ["N", "2i", 0.3167, 0.5895, 0.9591], ["N", "2i", 0.3383, 0.483, 0.1019], ["N", "2i", 0.4132, 0.5551, 0.3508], ["N", "2i", 0.4495, 0.2884, 0.4741], ["H", "2i", -0.0005, 0.2993, 0.5132], ["H", "2i", 0.0459, 0.9195, 0.6512], ["H", "2i", 0.1228, 0.0698, 0.3705], ["H", "2i", 0.1518, 0.1773, 0.5319], ["H", "2i", 0.1615, 0.5179, 0.7333], ["H", "2i", 0.1873, 0.6973, 0.7126], ["H", "2i", 0.321, 0.9533, 0.3024], ["H", "2i", 0.2944, 0.8348, 0.2494], ["H", "2i", 0.4125, 0.7985, 0.7729], ["H", "2i", 0.4517, 0.292, 0.8046], ["H", "2i", 0.4445, 0.7509, 0.9605], ["H", "2i", 0.4077, 0.1867, 0.4964], ["H", "2i", 0.4717, 0.1178, 0.8763], ["H", "2i", 0.437, 0.6904, 0.5681], ["Cl", "2i", 0.2802, 0.9624, 0.5211]], "relaxed_in": "r²SCAN+rVV10", "starting_structure": "a measured one from the Crystallography Open Database"}, "ground_state": {"method": "r²SCAN+rVV10", "program": "dft", "energy_above_hull_meV_per_atom": 187, "band_gap_eV": 0.18, "magnetic_order": "antiferromagnetic"}, "notes_on_the_results": {"notes": ["The conduction bands are as low at the zone-boundary point k = (0, 0.5, 0.5), to within 0.01 eV.", "The remaining notes are on the crystal's structure and ground state.", "Its volume ends 6% smaller than in the measured structure from which it began. The calculation leaves out thermal and zero-point expansion.", "Its Eu has a moment of about 6 μB, which marks it as trivalent, or nearly so. The real trivalent ion has no moment in its ground state, since its orbital moment, which is left out here, cancels its spin. r²SCAN+rVV10 also puts its one empty majority-spin 4f level at or just above the Fermi level, which closes any real gap or makes it far too narrow."]}, "run_times": {"this_property": ["HSE06 single point with band energies (78 atoms, 12 k-points, bands at 7 k-points, spin-polarised): 3.2 min on 32 vCPUs (AMD EPYC)."]}}